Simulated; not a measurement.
{"formula": "Zn2As2O7", "space_group": "C2/c", "property": "lattice thermal conductivity", "of": {"temperature_K": 600}, "method": {"name": "the phonons' Boltzmann equation with three-phonon, four-phonon and isotope scattering, and wave-like tunnelling between branches, on forces from r²SCAN", "program": "The DFT code, phono3py 4.13 and FourPhonon 1.3, with our own scripts for the force constants", "known_error": "In our tests near 300 K, some in PBEsol, crystals that were too anharmonic for this method or had imaginary modes came out at 0.3 to 4 times the measured value."}, "notes": ["The crystal is taken as perfectly ordered, and any mixing of its elements on one kind of site, as in a solid solution, would usually lower the conductivity, and greatly if their masses differ widely.", "An element's sites are numbered in the order in which the structure lists them.", "Wavevectors q are in the reciprocal axes of the conventional cell.", "The remaining notes are on the crystal's structure and ground state.", "A crystal with this formula and space group has been made, but this one began from another, predicted structure, and needn't have the same arrangement of atoms.", "The gap in r²SCAN is typically 20 to 30% too narrow, by our tests."], "caution": "Some of these results are doubtful; see the notes after them.", "structure": {"cell": {"a": 7.063, "b": 8.388, "c": 9.681, "beta": 108.44}, "sites": [["Zn", "8f", 0.0351, 0.1848, 0.4834], ["As", "8f", 0.2084, 0.4969, 0.7042], ["O", "4e", 0, 0.565, 0.25], ["O", "8f", 0.1059, 0.0125, 0.6365], ["O", "8f", 0.172, 0.3409, 0.1022], ["O", "8f", 0.2472, 0.3353, 0.6136]], "relaxed_in": "r²SCAN", "starting_structure": "a calculated one from the Alexandria database"}, "values": {"conductivity_W_per_m_K": null}, "ground_state": {"method": "r²SCAN", "program": "dft", "energy_above_hull_meV_per_atom": 1, "magnetic_order": "none"}, "notes_on_the_results": {"notes": ["The conductivity isn't settled, since at 600 K the calculated widths of its phonons are on average 10.6% of their frequencies, and we trust this perturbation theory only up to 8%. Without four-phonon scattering, whose calculated rates are unsure once they are so high, the mean width would be 6.4%. The fitted force constants give no imaginary phonon.", "The solution itself came to 1.50 W/(m K), as a mean over directions. That and the figures below may be far off, and count as no values. In our tests, crystals that were too anharmonic mostly came out at 0.4 to 0.9 times their measured conductivities, but CuI at 4 times. The force constants were fitted to the forces in 70 randomly displaced supercells, with Born charges found by perturbation theory with r²SCAN.", "By direction, the solution came to 1.27 W/(m K) along a, 1.50 along b and 1.68 along c, and its principal values are 1.26, 1.50 and 1.73. The lowest lies along a.", "The heat capacity is 3.04 MJ/(m³ K). In displacements as large as classical thermal motion's, the cubic forces are 22% of the harmonic ones. The strongest bonds set that figure, which says little of a loosely held atom. Over all the modes, most of which carry little heat, the phonons' widths are on average 10.6% of their frequencies, and would be 6.4% without four-phonon scattering. Four-phonon collisions make 34% of the scattering of those that carry the heat.", "Half of the heat is carried by phonons below 46 cm⁻¹, and nine tenths below 241, in a spectrum that reaches 961 and whose widest gap runs from 522 to 769. Half is carried by free paths of over 7.9 nm, in modes that hold 0.51% of the heat capacity. Half is carried by phonons that are faster than 2.5 km/s, and half by those that live longer than 2.6 ps. These medians follow whichever modes still carry the heat, so more scattering can raise them.", "By frequency, in steps of 50 cm⁻¹ from zero, the shares of the heat are 54, 21, 7, 5, 3, 2, 2, 1 and 1%, with 5% above 450. By branch, counted from the lowest at each wavevector, the first 6 carry 23, 29, 18, 3, 2 and 1%, and the other 60 together 25%.", "These are the 8 modes with the largest shares of the heat on this mesh of 250 wavevectors, each with its number of equivalent wavevectors, its frequency, speed and lifetime, and their joint share: branch 3 at q = (0, 0, 1/5), ×2, 44 cm⁻¹, 6.0 km/s, 6.3 ps, 5.4%; branch 2 at q = (0, 1/5, 1/5), ×4, 32 cm⁻¹, 2.9 km/s, 12 ps, 4.7%; branch 1 at q = (0, 0, 1/5), ×2, 20 cm⁻¹, 2.8 km/s, 24 ps, 4.5%; branch 2 at q = (0, 1/5, 0), ×2, 27 cm⁻¹, 3.4 km/s, 11 ps, 3.5%; branch 2 at q = (1/5, 0, −1/5), ×2, 28 cm⁻¹, 2.7 km/s, 11 ps, 2.5%; branch 1 at q = (1/5, 0, −1/5), ×2, 25 cm⁻¹, 2.6 km/s, 11 ps, 2.4%; branch 1 at q = (0, 1/5, 1/5), ×4, 28 cm⁻¹, 2.4 km/s, 8.6 ps, 2.3%; branch 2 at q = (0, 0, 1/5), ×2, 23 cm⁻¹, 3.2 km/s, 9.3 ps, 2.3%. The modes nearest Γ also stand for the longer waves that the mesh misses, so their shares, and those of the lowest frequencies, depend on the mesh. The four-phonon rates are sampled at random, so the lifetime and share of a mode that is scattered mostly that way can be far off.", "It would be 37% higher without four-phonon scattering, the same with one isotope of each element, and the same by relaxation times. Tunnelling between modes gives 49% of it, or 0.73 W/(m K), which is left out of the shares of the heat above. Our own correction for the longest sound waves, which phono3py's mesh samples poorly, gives 9% of the conductivity. In grains of 100 nm, whose walls scatter every phonon, it is 1.39 W/(m K), or 93% as much. That includes 0.73 W/(m K) of tunnelling, which was calculated again with the walls' scattering added to the modes' widths. Of the heat in those grains, tunnelling aside, half is carried below 51 cm⁻¹ and nine tenths below 268, and the lowest three branches carry 65%. With tunnelling, the conductivity within such a grain is 1.21 W/(m K) along a, 1.41 along b and 1.53 along c. Tunnelling isn't calculated again for the mean values without four-phonon scattering and with one isotope of each element, but is held at 0.73 W/(m K).", "By the fitted force constants, the lowest optical mode at Γ is 78 cm⁻¹, with 63% of its kinetic energy on O (30% on O3 and 20% on O4) and 37% on As; and the lowest mode of the waves that double the cell, at q = (1/2, 1/2, 0), is 47 cm⁻¹, with 39% of its kinetic energy on Zn, 36% on O (14% on O1 and 14% on O3) and 25% on As. A mode can be low because its atoms are heavy, so these shares needn't show which atom is held most loosely.", "At 600 K its phonons are strongly damped. Heat then also shifts their frequencies, which is left out, and can change the value by a third or more.", "A separate calculation of its harmonic spectrum, by frozen waves, found no imaginary mode at its own wavevectors."]}, "run_times": {"this_property": ["Drawing of randomly displaced supercells: 4 s on 4 vCPUs (Intel Xeon).", "r²SCAN single point, 66 runs: from 8 s (66 atoms, 6 k-points) to 44 s (110 atoms, 4 k-points) on 16 vCPUs (Intel Xeon), summing to 21 min.", "r²SCAN single point, 8 runs: from 18 s (66 atoms, 4 k-points) to 31 s (88 atoms, 2 k-points) on 4 vCPUs (Intel Xeon), summing to 3.6 min.", "r²SCAN DFPT permittivity and Born charges with their ground state (22 atoms, 60 k-points, further k-points of its own for the field's response): 1.9 min on 16 vCPUs (Intel Xeon).", "phono3py and FourPhonon, phonon Boltzmann transport with three-phonon scattering and randomly sampled four-phonon processes, after a fit of force constants to given forces (22 atoms, 250 three-phonon q-points): 5.6 min on 16 vCPUs (AMD EPYC).", "Together these used 7.9 vCPU-hours."]}}